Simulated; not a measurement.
{"material": "amorphous Hf₈₈Ti₁₂ oxide", "family": "amorphous high-κ oxides", "design": {"base": "Hf", "second": "Ti", "second_percent": 12, "third": null, "third_percent": 0, "fourth": null, "fourth_percent": 0, "nitrogen": 0}, "nominal_atomic_percent": {"Hf": 29.33, "O": 66.67, "Ti": 4.0}, "method": "One cell of this glass, which learned potentials quenched from the melt and DFT then relaxed. One cell's values scatter about the glass's. Springs kept the hot anions from pairing. So fast a quench leaves more disorder than a real glass has, and the composition may really crystallise or unmix. VASP then calculated the cells in r²SCAN+rVV10 at one k-point, without spin. A cell counts as relaxed if no force is over 0.15 eV/Å. A learned potential proposes how the ions follow a strain or a field, and directions in which it slides are pinned. That can leave one cell's modulus a fifth too high. The moduli are Voigt's averages, an upper bound. Neighbours are counted within 1.32 times the cation's usual distance to its three nearest anions, and their means are over the cations. The mean bond length averages each kind of bond's median. The formation energy is from the elements' crystals and molecules, whose runs had their own cutoff and k-meshes, with no correction. The electrons' responses are plain r²SCAN's. The spectrum is of independent electrons on a finer mesh, with the empty bands raised by HSE06's shift. Tauc's line is fitted where α is 30,000 to 200,000 per cm, and no gap is given where it ends well below the cells' lowest transitions. The index is at 633 nm, from ε∞ in a finite field, with that spectrum's dispersion.", "check_against_measurements": {"summary": "Against measurements on dense films and bulk glasses of oxides and oxynitrides, this method's mean error, and its root-mean-square error in a change, were: density 1% low and 5% (45 cases); Young's modulus 18% low and 21% (29 cases); index 1% high and 3% (34 cases); dielectric constant κ 3% low and 37% (76 cases); Tauc gap 13% low and 23% (31 cases, and 1 with no value). Over amorphous materials of all sorts, they were 1% high and 2% for 50 bond lengths, and 1% high and 13% for 53 coordination numbers. No formation energy or thermal conductivity was compared.", "properties": {"density": {"bar": "met", "least_change_taken_as_resolved": "12%"}, "Young's modulus": {"bar": "missed, with an error in a change of 21% (23% among films), against a bar of 11% and 64% for predicting no change", "least_change_taken_as_resolved": "26%"}, "refractive index": {"bar": "missed, with an error in a change of 4.1% among films, against a bar of 3.5% and 19% for predicting no change", "least_change_taken_as_resolved": "7%"}, "dielectric constant κ": {"bar": "missed, with an error in a change of 37% (45% among films), against a bar of 15% and 90% for predicting no change", "least_change_taken_as_resolved": "57%"}, "Tauc gap": {"bar": "missed, with an error in a change of 23%, against a bar of 9% and 39% for predicting no change", "least_change_taken_as_resolved": "26%"}, "mean bond length": {"bar": "missed, with an error in a change of 2.7% among films, against a bar of 2% and 22% for predicting no change", "least_change_taken_as_resolved": "4%"}, "mean coordination number": {"bar": "missed, with an error in a change of 13% (15% among films), against a bar of 10% and 69% for predicting no change", "least_change_taken_as_resolved": "17%"}}}, "atoms_in_the_cell": {"Hf": 29, "O": 66, "Ti": 4}, "density_g_per_cm3": 8.324, "youngs_modulus_gpa": 133.68, "mean_coordination": 6.273, "mean_bond_length_angstrom": 2.084, "formation_energy_ev_per_atom": -3.667, "bulk_modulus_gpa": 127.623, "shear_modulus_gpa": 50.429, "failures": [], "structure_from_the_learned_potential": {"cubic_cell_side_angstrom": 10.904, "positions_angstrom": {"Hf": [[5.473, 3.345, 1.884], [5.061, 9.388, 0.484], [0.112, 2.484, 2.671], [2.911, 0.583, 1.721], [1.323, 1.72, 8.058], [8.632, 4.503, 1.346], [0.572, 7.625, 4.98], [10.637, 9.672, 7.472], [6.859, 9.895, 8.571], [6.902, 7.037, 1.8], [4.235, 1.825, 9.748], [8.27, 1.88, 4.115], [1.669, 8.47, 1.368], [9.634, 4.1, 8.323], [8.364, 7.284, 7.464], [1.025, 6.947, 9.418], [7.633, 2.23, 9.934], [2.949, 9.639, 8.899], [8.665, 5.256, 4.737], [0.848, 4.641, 5.731], [3.282, 2.798, 4.515], [4.002, 6.247, 10.274], [5.95, 8.084, 5.243], [6.57, 2.441, 6.721], [10.825, 0.625, 10.886], [3.799, 5.736, 6.885], [4.217, 0.19, 6.358], [1.231, 3.845, 10.705], [7.933, 10.852, 1.087]], "O": [[5.068, 7.316, 0.756], [5.82, 0.463, 7.57], [0.943, 10.817, 9.164], [8.294, 2.61, 7.979], [6.535, 0.3, 10.286], [6.847, 8.643, 6.962], [1.748, 6.444, 6.046], [5.464, 4.392, 7.061], [6.315, 2.245, 3.362], [8.346, 6.038, 2.942], [3.597, 0.018, 10.63], [2.636, 2.942, 9.373], [7.753, 0.112, 3.13], [7.132, 8.928, 0.887], [8.544, 6.509, 0.522], [3.466, 9.454, 1.839], [10.706, 4.045, 1.254], [5.266, 10.084, 4.878], [2.702, 8.095, 10.4], [3.24, 0.774, 8.219], [5.13, 4.603, 10.349], [7.861, 5.448, 8.303], [2.349, 1.228, 5.852], [5.895, 2.712, 8.887], [4.791, 2.129, 5.754], [9.781, 5.266, 6.651], [4.452, 6.93, 5.522], [4.142, 2.22, 0.819], [0.205, 7.582, 0.244], [5.688, 10.887, 1.761], [7.335, 2.573, 1.014], [2.338, 5.47, 0.207], [1.289, 3.48, 4.121], [1.39, 2.005, 0.955], [6.363, 8.022, 3.361], [1.494, 0.94, 3.299], [7.663, 8.091, 9.329], [9.883, 8.12, 6.27], [7.356, 1.016, 5.584], [2.871, 4.13, 6.065], [1.185, 10.33, 1.09], [9.994, 7.526, 8.85], [10.233, 1.529, 4.452], [8.935, 0.852, 10.279], [2.721, 6.092, 8.571], [9.786, 1.163, 1.73], [4.107, 3.947, 3.177], [1.207, 7.944, 3.169], [9.15, 3.569, 3.177], [0.782, 9.663, 5.398], [3.991, 1.099, 3.398], [6.543, 4.993, 1.643], [0.044, 0.667, 6.851], [5.176, 6.398, 8.512], [0.204, 5.059, 9.415], [10.639, 5.839, 4.426], [0.402, 3.324, 7.186], [1.333, 8.536, 8.162], [9.516, 9.658, 0.402], [8.651, 3.96, 10.236], [0.068, 2.383, 9.573], [3.615, 9.372, 7.067], [8.84, 10.052, 8.114], [4.991, 9.165, 9.378], [7.728, 3.558, 5.374], [7.506, 6.631, 5.616]], "Ti": [[6.127, 4.871, 8.702], [9.127, 8.0, 10.53], [5.83, 0.403, 3.513], [0.806, 0.526, 5.037]]}}, "structure_relaxed_by_dft": {"cubic_cell_side_angstrom": 10.862, "positions_angstrom": {"Hf": [[5.446, 3.351, 1.828], [5.026, 9.352, 0.545], [0.131, 2.529, 2.645], [2.92, 0.592, 1.735], [1.342, 1.698, 8.049], [8.638, 4.528, 1.321], [0.597, 7.611, 4.976], [10.588, 9.616, 7.471], [6.797, 9.824, 8.553], [6.905, 7.033, 1.781], [4.287, 1.69, 9.694], [8.239, 1.917, 4.044], [1.662, 8.45, 1.38], [9.596, 4.044, 8.283], [8.334, 7.258, 7.43], [1.018, 6.891, 9.397], [7.583, 2.219, 9.863], [2.941, 9.55, 8.868], [8.648, 5.249, 4.705], [0.851, 4.646, 5.74], [3.178, 2.724, 4.448], [4.01, 6.251, 10.225], [5.931, 8.045, 5.206], [6.499, 2.445, 6.655], [10.756, 0.609, 0.007], [3.776, 5.705, 6.825], [4.178, 0.173, 6.332], [1.258, 3.802, 10.638], [7.846, 0.002, 1.091]], "O": [[5.049, 7.284, 0.799], [5.792, 0.476, 7.542], [0.94, 10.756, 9.151], [8.25, 2.558, 7.913], [6.389, 0.379, 10.212], [6.814, 8.627, 6.929], [1.78, 6.439, 6.044], [5.453, 4.368, 6.995], [6.287, 2.286, 3.314], [8.367, 6.065, 2.915], [3.556, 10.81, 10.611], [2.649, 2.853, 9.347], [7.766, 0.131, 3.107], [7.112, 8.913, 0.83], [8.528, 6.495, 0.497], [3.444, 9.422, 1.885], [10.697, 4.071, 1.239], [5.229, 10.014, 4.886], [2.696, 8.048, 10.385], [3.238, 0.7, 8.195], [5.171, 4.625, 10.357], [7.83, 5.416, 8.264], [2.304, 1.241, 5.913], [5.846, 2.735, 8.829], [4.726, 2.106, 5.704], [9.742, 5.24, 6.63], [4.459, 6.844, 5.425], [4.147, 2.161, 0.782], [0.197, 7.592, 0.242], [5.703, 10.829, 1.802], [7.29, 2.509, 0.992], [2.333, 5.452, 0.165], [1.221, 3.54, 4.114], [1.389, 2.003, 0.96], [6.408, 8.05, 3.336], [1.609, 1.138, 3.367], [7.613, 8.025, 9.287], [9.849, 8.101, 6.246], [7.15, 0.993, 5.399], [2.86, 4.092, 6.02], [1.155, 10.324, 1.19], [9.954, 7.503, 8.813], [10.185, 1.513, 4.41], [8.858, 0.819, 10.227], [2.718, 6.064, 8.531], [9.73, 1.232, 1.716], [4.01, 3.86, 3.092], [1.24, 7.886, 3.167], [9.125, 3.603, 3.158], [0.793, 9.646, 5.366], [4.017, 1.034, 3.42], [6.566, 4.979, 1.678], [0.009, 0.659, 6.844], [5.159, 6.376, 8.453], [0.206, 5.018, 9.362], [10.605, 5.858, 4.439], [0.408, 3.29, 7.167], [1.328, 8.478, 8.13], [9.484, 9.655, 0.437], [8.618, 3.936, 10.187], [0.05, 2.365, 9.547], [3.635, 9.277, 7.039], [8.794, 9.974, 8.127], [4.98, 9.079, 9.376], [7.734, 3.525, 5.361], [7.481, 6.61, 5.591]], "Ti": [[6.106, 4.853, 8.659], [9.091, 8.012, 10.485], [5.856, 0.425, 3.605], [0.769, 0.553, 5.069]]}}, "run_times": ["melt and quench on the learned potential PET-MAD-S 1.6 (with VASP's single points, to correct its pressure), 6 runs (99 atoms): 4,747 to 7,770 s each on 4 vCPUs (AMD EPYC).", "r²SCAN+rVV10 relaxation in VASP, 6 runs (99 atoms): 330 to 4,049 s each on 16 vCPUs (AMD EPYC, Intel Xeon).", "r²SCAN response to a field in VASP, 4 runs (99 atoms): 1,627 to 2,556 s each on 16 vCPUs (AMD EPYC).", "r²SCAN+rVV10 force constants in VASP, 4 runs (99 atoms): 710 to 2,202 s each on 16 vCPUs (AMD EPYC, Intel Xeon).", "r²SCAN+rVV10 elastic constants in VASP, 6 runs (99 atoms): 1,058 to 2,386 s each on 16 vCPUs (AMD EPYC, Intel Xeon).", "HSE06 levels in VASP, 4 runs (99 atoms): 176 to 310 s each on 16 vCPUs (AMD EPYC, Intel Xeon).", "r²SCAN optical spectrum in VASP, 4 runs (99 atoms): 603 to 1,171 s each on 16 vCPUs (AMD EPYC, Intel Xeon)."]}